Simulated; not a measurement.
{"subject": "A step of wet etching: the Si–O bond of SiH₂(OSiH₃)–OSiH₃, attacked in water by H₃PO₄, with 3 further water molecules", "context": "The cluster is a free molecule that stands for one site of hydrogen silsesquioxane, with no lattice to hold it. The etchant is met in hot phosphoric acid. Clusters and etchants are crossed systematically, so this needn't be a workable etch, and one step's rate isn't a film's etch rate.", "cluster_smiles": "[SiH3]O[SiH2:1][O:2][SiH3]", "etchant_smiles": "[OH:3]P(O)(O)=O", "numbered_atoms": "1 is the centre, 2 leaves it, and 3 or an atom like it attacks. Protons on N, O, S and halogens are free to move, so the names are of the starting forms.", "total_charge": 0, "method": {"search": "A learned potential (OrbMol-v2), with a correction for the solvent that we fitted to DFT, searched at random for the complexes, intermediates and saddles, with protons passing directly or by way of the other molecules. It kept only paths on which the named etchant breaks the named bond, though a water may bind the centre too, and which leave the cluster's other bonds whole. So an attack by another of the molecules, on another bond or on a capping group may be faster. Most of that search ran on a quicker network that we taught to copy the potential, which then refined the lowest. All structures are closed shells, so no path by way of radicals, or of the solid's own electrons and holes, was searched.", "structures_and_vibrations": "B3LYP-D4 in PySCF, in a C-PCM continuum of water with SMD's radii (but at least 2 Å for metals), then converged the lowest candidates, followed each saddle downhill to both its ends by relaxations in short steps, and gave the vibrations, by differences of its forces. Its basis is def2-SVP on H to F, and def2-TZVP on heavier atoms without the main groups' f functions, with diffuse functions on N, chalcogens and halogens. Every structure, vibration and energy here is from DFT or beyond. ", "energies": "Final energies are single points by PySCF, in the def2-TZVPD basis with density fitting, in SMD's continuum of water at 25 °C, with SMD18's radii for Br and I and at least 2 Å for each metal. Elements past Kr have def2's scalar-relativistic core potentials, and there is no other relativity, no spin–orbit coupling and no counterpoise correction. The second continuum is C-PCM, with 1.2 times the van der Waals radii (1.32 Å for H, and at least 2.4 Å for metals) and no surface tensions. The values in a vacuum are on the same structures. There most ions with two or more negative charges don't bind their last electrons, which only the basis holds in. CCSD(T) is a composite estimate of its basis limit in a vacuum, with ωB97M-V's solvation energy added: Hartree–Fock in quadruple zeta, MP2's correlation extrapolated from triple and quadruple zeta (both by PySCF), and Psi4's DLPNO-CCSD(T) less its local MP2 in triple zeta, with its normal cut-offs, but for a tight one on pairs and looser ones on triples. The bases are jun-cc-pV(n+d)Z for H, B to F and Al to Cl, cc-pwCVnZ for the d block, and aug-cc-pwCVnZ less its highest diffuse shell for the heavier p block, with core potentials from Cu on. The d block's outer cores and the heavier p block's d shells are correlated, and other cores are frozen. On 14 small reactions of ours, the local approximation was 0.014 eV (0.6% of their mean size) from canonical CCSD(T) on average, and at most 0.04 eV (3%), and bound every complex a little too weakly.", "charges_and_bond_orders": "Charges, Wiberg's bond orders (both in intrinsic atomic orbitals) and frontier levels are ωB97M-V's in SMD. Atoms are numbered by their lines in that point's own structure, and angles are in degrees.", "free_energies": "A free energy adds to each method's energy the zero-point and thermal terms of a rigid rotor and harmonic oscillator, with Grimme's free-rotor entropy for soft modes, at 1 mol/L. Each state is the lowest arrangement that was found for it, with no symmetry number or entropy of conformers, so values are for one bond. Changes of conformer and of hydrogen bonds, the moves of protons away from an intermediate's centre or within the reactants' and products' complexes, and a metal's uptake of water are all taken to be fast.", "barriers_and_rates": "The barrier is the largest rise in free energy along the path, from the separate reactants, their complex, or any intermediate that is reached before that rise's top. B3LYP-D4, with estimated thermal terms, judges which minima off the path are so reached. But where such a minimum seemed deep enough to raise the barrier, and its way in lay within about 30 kJ/mol of that top, ωB97M-V at 25 °C settles it for all methods. Every method's barrier is along the path that is lowest by ωB97M-V, which needn't be its own lowest. Rates are Eyring's, with no tunnelling or recrossing. The continuum is that of pure water at 25 °C at every temperature, which is a rough stand-in for a hot or concentrated bath, and its own entropy is counted in the energy. Bringing molecules together costs a gas's entropy here, so a barrier from the separate reactants probably grows too fast with temperature, by roughly 15 kJ/mol in 100 K, and these rates give no reliable activation energy."}, "known_errors": "These calculations missed their check against measurements, in every method. On 31 measured rates of molecules in water, ωB97M-V's barriers are 13 kJ/mol (17%) off on average, which is over a hundredfold in rate. It orders 49 of 53 clearly different pairs of molecules' rates rightly, but its differences are about as far off as the measured ones are large. Against 19 etch rates of Si, Ge and their compounds, each taken as one site's barrier, it's 27 kJ/mol (30%) off, and orders only 16 of 21 clear pairs rightly, so it doesn't predict selectivities. Its 22 activation energies are 30 kJ/mol (51%) too low on average. No molecule tested an oxidation, fluoride's attack on Si, or any bond of Si or Ge but Si–O, and nothing tested HfO₂, ZrO₂, a low-k film or any III–V compound but AlN. For Si–O bonds, ωB97M-V's barriers are 13 kJ/mol (19%) too high on average for four methylsiloxanes with H₃O⁺ and OH⁻, but 30 (30%) too low against six etch rates of silica. In our own tests, three new searches in place of the one, with an earlier and less thorough way of following them up, moved 102 barriers by 4 kJ/mol (6%) on average, 13 of them by over 10, and by at most 26. Converging and vibrating the structures again in a triple-zeta basis on every atom moved 21 smaller cases' barriers by 1.2 kJ/mol (1.4%) on average, and by at most 4. The forces leave out the grid's response. Adding it, on a finer grid, moved 34 structures' free energies by 0.3 kJ/mol on average (0.4% of a typical barrier), and by at most 3.", "separate_reactants": {"about": "The zero of every level is the cluster alone at 1 mol/L, and the etchant together with its waters at 1 mol/L, each in the continuum.", "cluster": {"centre": "Si3", "centre's_charge": 1.41, "centre's_neighbours": [{"atoms": "Si3–O4", "group": "O(Si), which leaves", "length_ang": 1.635, "bond_order": 0.73, "charge": -1.02, "hydrogen_bonds_accepted": 0}, {"atoms": "Si3–O2", "group": "O(Si)", "length_ang": 1.636, "bond_order": 0.73, "charge": -1.02, "hydrogen_bonds_accepted": 0, "angle_from_the_leaving_atom": 110}, {"atoms": "Si3–H9", "group": "H", "length_ang": 1.476, "bond_order": 0.88, "charge": -0.2, "angle_from_the_leaving_atom": 108}, {"atoms": "Si3–H10", "group": "H", "length_ang": 1.477, "bond_order": 0.87, "charge": -0.2, "angle_from_the_leaving_atom": 110}], "highest_filled_eV": -10.707, "lowest_empty_eV": 0.926}, "etchant_with_its_waters": {"molecules": "H₃PO₄ + 3 H₂O", "highest_filled_eV": -11.023, "imaginary_modes_counted_as_real_per_cm": ["14i"]}}, "mechanism": "associative: the centre takes a new group, and the bond breaks afterwards", "lowest_path_found": [{"point": "the reactants' complex", "molecules": "Si₃H₈O₂ + H₃PO₄ + 3 H₂O", "free_energy_at_25_C_kJ_per_mol": {"ωB97M-V": 30.9, "PBE0-D3(BJ)": 28.5, "r²SCAN-D4": 27.8, "LC-ωPBE-D3(BJ)": 30.4, "ωB97M-V in C-PCM": 30.0}, "energy_without_thermal_terms_by_ωB97M-V_kJ_per_mol": -36.6, "centre": "Si3", "centre's_charge": 1.38, "centre's_neighbours": [{"atoms": "Si3–O4", "group": "O(Si), which leaves", "length_ang": 1.66, "bond_order": 0.7, "charge": -1.0, "hydrogen_bonds_accepted": 1}, {"atoms": "Si3–O2", "group": "O(Si)", "length_ang": 1.626, "bond_order": 0.75, "charge": -1.01, "hydrogen_bonds_accepted": 0, "angle_from_the_leaving_atom": 110}, {"atoms": "Si3–H17", "group": "H", "length_ang": 1.476, "bond_order": 0.88, "charge": -0.19, "angle_from_the_leaving_atom": 109}, {"atoms": "Si3–H18", "group": "H", "length_ang": 1.472, "bond_order": 0.88, "charge": -0.18, "angle_from_the_leaving_atom": 107}]}, {"point": "saddle 1", "what": "Between the two ends of its descents, Si3–O8 forms.", "unstable_mode_per_cm": "53i", "that_mode_mostly_changes": ["Si3–O8"], "free_energy_at_25_C_kJ_per_mol": {"ωB97M-V": 66.6, "PBE0-D3(BJ)": 64.1, "r²SCAN-D4": 61.9, "LC-ωPBE-D3(BJ)": 67.0, "ωB97M-V in C-PCM": 76.7}, "energy_without_thermal_terms_by_ωB97M-V_kJ_per_mol": -4.2, "centre": "Si3", "centre's_charge": 1.34, "centre's_neighbours": [{"atoms": "Si3–O4", "group": "O(Si), which leaves", "length_ang": 1.677, "bond_order": 0.67, "charge": -1.0, "hydrogen_bonds_accepted": 1}, {"atoms": "Si3–O2", "group": "O(Si)", "length_ang": 1.703, "bond_order": 0.61, "charge": -1.03, "hydrogen_bonds_accepted": 0, "angle_from_the_leaving_atom": 98}, {"atoms": "Si3–O8", "group": "O(P)", "length_ang": 2.208, "bond_order": 0.25, "charge": -1.02, "hydrogen_bonds_accepted": 0, "angle_from_the_leaving_atom": 84}, {"atoms": "Si3–H17", "group": "H", "length_ang": 1.473, "bond_order": 0.86, "charge": -0.21, "angle_from_the_leaving_atom": 116}, {"atoms": "Si3–H18", "group": "H", "length_ang": 1.468, "bond_order": 0.88, "charge": -0.2, "angle_from_the_leaving_atom": 114}]}, {"point": "intermediate 1", "what": "an adduct", "molecules": "Si₃H₁₀PO₆⁻ + H₃O⁺ + 2 H₂O", "free_energy_at_25_C_kJ_per_mol": {"ωB97M-V": 65.5, "PBE0-D3(BJ)": 59.8, "r²SCAN-D4": 57.7, "LC-ωPBE-D3(BJ)": 61.1, "ωB97M-V in C-PCM": 71.7}, "energy_without_thermal_terms_by_ωB97M-V_kJ_per_mol": -5.8, "centre": "Si3", "centre's_charge": 1.32, "centre's_neighbours": [{"atoms": "Si3–O4", "group": "O(Si), which leaves", "length_ang": 1.758, "bond_order": 0.54, "charge": -1.01, "hydrogen_bonds_accepted": 1}, {"atoms": "Si3–O2", "group": "O(Si)", "length_ang": 1.693, "bond_order": 0.65, "charge": -0.99, "hydrogen_bonds_accepted": 1, "angle_from_the_leaving_atom": 94}, {"atoms": "Si3–O6", "group": "O(P)", "length_ang": 1.991, "bond_order": 0.37, "charge": -1.0, "hydrogen_bonds_accepted": 0, "angle_from_the_leaving_atom": 179}, {"atoms": "Si3–H17", "group": "H", "length_ang": 1.472, "bond_order": 0.86, "charge": -0.21, "angle_from_the_leaving_atom": 94}, {"atoms": "Si3–H18", "group": "H", "length_ang": 1.475, "bond_order": 0.86, "charge": -0.2, "angle_from_the_leaving_atom": 96}]}, {"point": "saddle 2", "what": "Between the two ends of its descents, H22 moves from O12 to O4.", "unstable_mode_per_cm": "511i", "that_mode_mostly_changes": ["O4–H22", "O12–H22"], "free_energy_at_25_C_kJ_per_mol": {"ωB97M-V": 69.1, "PBE0-D3(BJ)": 61.9, "r²SCAN-D4": 62.1, "LC-ωPBE-D3(BJ)": 62.8, "ωB97M-V in C-PCM": 77.7}, "energy_without_thermal_terms_by_ωB97M-V_kJ_per_mol": 0.6, "centre": "Si3", "centre's_charge": 1.33, "centre's_neighbours": [{"atoms": "Si3–O4", "group": "O(Si), which leaves", "length_ang": 1.919, "bond_order": 0.4, "charge": -0.93, "hydrogen_bonds_accepted": 1}, {"atoms": "Si3–O2", "group": "O(Si)", "length_ang": 1.683, "bond_order": 0.67, "charge": -1.0, "hydrogen_bonds_accepted": 1, "angle_from_the_leaving_atom": 90}, {"atoms": "Si3–O6", "group": "O(P)", "length_ang": 1.812, "bond_order": 0.49, "charge": -0.99, "hydrogen_bonds_accepted": 0, "angle_from_the_leaving_atom": 177}, {"atoms": "Si3–H17", "group": "H", "length_ang": 1.471, "bond_order": 0.86, "charge": -0.21, "angle_from_the_leaving_atom": 88}, {"atoms": "Si3–H18", "group": "H", "length_ang": 1.476, "bond_order": 0.85, "charge": -0.2, "angle_from_the_leaving_atom": 88}], "other_changing_bonds": [{"atoms": "O4–H22", "length_ang": 1.241, "bond_order": 0.38}, {"atoms": "O12–H22", "length_ang": 1.176, "bond_order": 0.45}]}, {"point": "intermediate 2", "what": "an adduct", "molecules": "Si₃H₁₁PO₆ + 3 H₂O", "free_energy_at_25_C_kJ_per_mol": {"ωB97M-V": 60.4, "PBE0-D3(BJ)": 60.4, "r²SCAN-D4": 63.2, "LC-ωPBE-D3(BJ)": 59.9, "ωB97M-V in C-PCM": 61.5}, "energy_without_thermal_terms_by_ωB97M-V_kJ_per_mol": -7.7, "centre": "Si3", "centre's_charge": 1.36, "centre's_neighbours": [{"atoms": "Si3–O4", "group": "OH(Si), which leaves", "length_ang": 2.445, "bond_order": 0.15, "charge": -0.88, "hydrogen_bonds_accepted": 0}, {"atoms": "Si3–O2", "group": "O(Si)", "length_ang": 1.652, "bond_order": 0.71, "charge": -1.0, "hydrogen_bonds_accepted": 1, "angle_from_the_leaving_atom": 82}, {"atoms": "Si3–O6", "group": "O(P)", "length_ang": 1.706, "bond_order": 0.61, "charge": -0.98, "hydrogen_bonds_accepted": 0, "angle_from_the_leaving_atom": 178}, {"atoms": "Si3–H17", "group": "H", "length_ang": 1.464, "bond_order": 0.88, "charge": -0.19, "angle_from_the_leaving_atom": 77}, {"atoms": "Si3–H18", "group": "H", "length_ang": 1.465, "bond_order": 0.88, "charge": -0.18, "angle_from_the_leaving_atom": 78}]}, {"point": "saddle 3", "what": "Between the two ends of its descents, Si3–O4 breaks.", "unstable_mode_per_cm": "44i", "that_mode_mostly_changes": ["Si3–O4"], "free_energy_at_25_C_kJ_per_mol": {"ωB97M-V": 53.5, "PBE0-D3(BJ)": 54.5, "r²SCAN-D4": 55.5, "LC-ωPBE-D3(BJ)": 53.6, "ωB97M-V in C-PCM": 49.7}, "energy_without_thermal_terms_by_ωB97M-V_kJ_per_mol": -2.2, "note": "By ωB97M-V, with the thermal terms, it lies under a neighbouring minimum, and so is no barrier from that side.", "centre": "Si3", "centre's_charge": 1.35, "centre's_neighbours": [{"atoms": "Si3–O4", "group": "OH(Si), which leaves", "length_ang": 2.364, "bond_order": 0.17, "charge": -0.88, "hydrogen_bonds_accepted": 0}, {"atoms": "Si3–O2", "group": "O(Si)", "length_ang": 1.635, "bond_order": 0.73, "charge": -1.0, "hydrogen_bonds_accepted": 0, "angle_from_the_leaving_atom": 83}, {"atoms": "Si3–O6", "group": "O(P)", "length_ang": 1.73, "bond_order": 0.57, "charge": -0.98, "hydrogen_bonds_accepted": 0, "angle_from_the_leaving_atom": 178}, {"atoms": "Si3–H17", "group": "H", "length_ang": 1.465, "bond_order": 0.88, "charge": -0.18, "angle_from_the_leaving_atom": 78}, {"atoms": "Si3–H18", "group": "H", "length_ang": 1.468, "bond_order": 0.87, "charge": -0.19, "angle_from_the_leaving_atom": 78}], "other_imaginary_modes_counted_as_real_per_cm": ["36i", "9i"]}, {"point": "the products' complex", "molecules": "Si₂H₇PO₅ + SiH₄O + 3 H₂O", "free_energy_at_25_C_kJ_per_mol": {"ωB97M-V": 30.2, "PBE0-D3(BJ)": 23.6, "r²SCAN-D4": 23.4, "LC-ωPBE-D3(BJ)": 27.6, "ωB97M-V in C-PCM": 27.7}, "energy_without_thermal_terms_by_ωB97M-V_kJ_per_mol": -33.3, "centre": "Si3", "centre's_charge": 1.39, "centre's_neighbours": [{"atoms": "Si3–O4", "group": "OH(Si), which leaves", "length_ang": 4.292, "bond_order": 0, "charge": -0.91, "hydrogen_bonds_accepted": 1}, {"atoms": "Si3–O2", "group": "O(Si)", "length_ang": 1.625, "bond_order": 0.76, "charge": -1.01, "hydrogen_bonds_accepted": 0}, {"atoms": "Si3–O6", "group": "O(P)", "length_ang": 1.671, "bond_order": 0.66, "charge": -0.96, "hydrogen_bonds_accepted": 0}, {"atoms": "Si3–H17", "group": "H", "length_ang": 1.47, "bond_order": 0.89, "charge": -0.18}, {"atoms": "Si3–H18", "group": "H", "length_ang": 1.472, "bond_order": 0.89, "charge": -0.17}]}], "barrier": {"at_25_C_kJ_per_mol": {"ωB97M-V": 69.1, "PBE0-D3(BJ)": 64.1, "r²SCAN-D4": 63.2, "LC-ωPBE-D3(BJ)": 67.0, "ωB97M-V in C-PCM": 77.7}, "range_over_the_methods_kJ_per_mol": 14.5, "that_range_as_percent_of_ωB97M-V's_barrier": 21, "by_ωB97M-V_it_runs": "from the separate reactants to saddle 2", "its_parts_by_ωB97M-V_kJ_per_mol": {"energy_in_a_vacuum": 24.3, "the_continuum": -23.7, "zero_point_energy": 5.5, "thermal_enthalpy": -4.8, "minus_T_times_entropy": 67.8}, "the_same_rise_by_the_structures'_B3LYP-D4_kJ_per_mol": 69.5}, "rates": [{"celsius": 25, "barrier_by_ωB97M-V_kJ_per_mol": 69.1, "log10_of_the_rate_per_second_with_1_mol_per_L_of_etchant": {"ωB97M-V": 0.7, "PBE0-D3(BJ)": 1.6, "r²SCAN-D4": 1.7, "LC-ωPBE-D3(BJ)": 1.1, "ωB97M-V in C-PCM": -0.8}, "log10_of_the_dilute_rate_constant_from_the_separate_reactants_by_ωB97M-V_L_per_mol_s": 0.7}, {"celsius": 80, "barrier_by_ωB97M-V_kJ_per_mol": 81.0, "log10_of_the_rate_per_second_with_1_mol_per_L_of_etchant": {"ωB97M-V": 0.9, "PBE0-D3(BJ)": 1.7, "r²SCAN-D4": 1.9, "LC-ωPBE-D3(BJ)": 1.2, "ωB97M-V in C-PCM": -0.4}}, {"celsius": 160, "barrier_by_ωB97M-V_kJ_per_mol": 98.1, "log10_of_the_rate_per_second_with_1_mol_per_L_of_etchant": {"ωB97M-V": 1.1, "PBE0-D3(BJ)": 1.8, "r²SCAN-D4": 2.0, "LC-ωPBE-D3(BJ)": 1.4, "ωB97M-V in C-PCM": 0.1}}], "another_path": {"mechanism": "associative: the centre takes a new group, and the bond breaks afterwards", "points": ["the reactants' complex", "saddle 1", "intermediate 1", {"point": "saddle 4", "what": "Between the two ends of its descents, Si3–O4 breaks and H22 moves from O12 to O4.", "unstable_mode_per_cm": "393i", "that_mode_mostly_changes": ["O4–H22", "O12–H22"], "free_energy_at_25_C_kJ_per_mol": {"ωB97M-V": 75.6, "PBE0-D3(BJ)": 69.0, "r²SCAN-D4": 68.0, "LC-ωPBE-D3(BJ)": 70.9, "ωB97M-V in C-PCM": 82.9}, "energy_without_thermal_terms_by_ωB97M-V_kJ_per_mol": 8.7, "centre": "Si3", "centre's_charge": 1.32, "centre's_neighbours": [{"atoms": "Si3–O4", "group": "O(Si), which leaves", "length_ang": 1.897, "bond_order": 0.41, "charge": -0.94, "hydrogen_bonds_accepted": 1}, {"atoms": "Si3–O2", "group": "O(Si)", "length_ang": 1.68, "bond_order": 0.67, "charge": -1.0, "hydrogen_bonds_accepted": 1, "angle_from_the_leaving_atom": 91}, {"atoms": "Si3–O6", "group": "O(P)", "length_ang": 1.825, "bond_order": 0.48, "charge": -0.99, "hydrogen_bonds_accepted": 0, "angle_from_the_leaving_atom": 175}, {"atoms": "Si3–H17", "group": "H", "length_ang": 1.472, "bond_order": 0.87, "charge": -0.2, "angle_from_the_leaving_atom": 89}, {"atoms": "Si3–H18", "group": "H", "length_ang": 1.477, "bond_order": 0.86, "charge": -0.2, "angle_from_the_leaving_atom": 88}], "other_changing_bonds": [{"atoms": "O4–H22", "length_ang": 1.27, "bond_order": 0.36}, {"atoms": "O12–H22", "length_ang": 1.152, "bond_order": 0.47}]}, "the products' complex"], "barrier_at_25_C_kJ_per_mol": {"ωB97M-V": 75.6, "PBE0-D3(BJ)": 69.0, "r²SCAN-D4": 68.0, "LC-ωPBE-D3(BJ)": 70.9, "ωB97M-V in C-PCM": 82.9}}, "net_reaction": {"about": "That bond's reaction with the neutral reagent, between separate molecules in the continuum with no explicit water, each at 1 mol/L but for water, which is pure. Against eight measured equilibria, ωB97M-V's net reactions are 28 kJ/mol (109%) too favourable for the four in which HF replaces a borate's OH, and 6 (47%) off on average for the rest.", "smiles": "O=P(O)(O)O + [SiH3]O[SiH2]O[SiH3] >> O=P(O)(O)O[SiH2]O[SiH3] + O[SiH3]", "free_energy_at_25_C_kJ_per_mol": {"ωB97M-V": 10.6, "PBE0-D3(BJ)": 11.1, "r²SCAN-D4": 12.2, "LC-ωPBE-D3(BJ)": 9.8, "CCSD(T)": 11.4, "ωB97M-V in C-PCM": 13.8}, "energy_without_thermal_terms_by_ωB97M-V_kJ_per_mol": 2.7}, "other_saddles_or_held_points": {"about": "These are the structures' own B3LYP-D4 energies, with no thermal terms, above the reactants' complex. None is on the paths above.", "list": [{"between": ["intermediate 1", "an adduct"], "is_a_saddle": true, "energy_kJ_per_mol": 52.5, "changing_bonds_ang": ["O–Si 1.89", "O–H 1.24", "O–H 1.17"]}]}, "starts_in_the_search": 10821, "series": ["Si–OSiH₃, with OSiH₃ or H on the centre, in which what changes is the number of H groups on the centre", "SiH₂(OSiH₃)–OSiH₃ with each etchant"], "structures_ang": {"the separate cluster": ["Si 0.548 -2.071 0.782", "O 0.091 -0.633 1.444", "Si -0.015 0.991 1.271", "O 0.068 1.395 -0.311", "Si -0.510 1.224 -1.845", "H 1.959 -2.357 1.134", "H 0.407 -2.004 -0.694", "H -0.331 -3.131 1.326", "H 1.122 1.634 1.957", "H -1.312 1.419 1.835", "H 0.535 0.589 -2.682", "H -1.727 0.377 -1.837", "H -0.835 2.566 -2.381"], "the reactants' complex": ["Si 2.143 -0.831 1.430", "O 2.282 -1.801 0.106", "Si 1.844 -2.284 -1.384", "O 0.197 -2.486 -1.444", "Si -0.911 -3.449 -0.642", "O 0.529 0.862 -0.956", "P -1.001 0.698 -1.268", "O -1.649 -0.113 -0.090", "O -1.691 1.975 -1.585", "O -1.056 -0.301 -2.485", "O -1.502 3.556 0.675", "O -1.728 1.226 2.123", "O 1.154 2.950 0.420", "H 2.860 -1.501 2.540", "H 2.771 0.483 1.164", "H 0.721 -0.653 1.797", "H 2.488 -3.587 -1.641", "H 2.182 -1.277 -2.402", "H -2.238 -3.138 -1.207", "H -0.560 -4.869 -0.878", "H -0.866 -3.157 0.807", "H 0.794 1.680 -0.401", "H -1.673 0.374 0.808", "H -0.623 -1.170 -2.291", "H -1.715 3.150 -0.199", "H -1.978 4.398 0.721", "H -0.903 1.095 2.617", "H -1.673 2.143 1.761", "H 1.536 2.702 1.277", "H 0.264 3.326 0.626"], "saddle 1": ["Si 3.679 -2.083 1.705", "O 2.789 -1.617 0.417", "Si 1.910 -0.303 -0.216", "O 0.387 -1.004 -0.206", "Si -0.208 -2.225 0.745", "O 0.835 3.682 -0.041", "P -0.070 2.434 -0.464", "O 0.867 1.438 -1.087", "O -0.616 1.921 0.942", "O -1.224 2.886 -1.329", "O -1.219 -0.821 -2.458", "O -3.007 0.599 0.847", "O -2.843 1.024 -1.763", "H 3.110 -3.327 2.283", "H 3.686 -1.028 2.754", "H 5.079 -2.352 1.289", "H 2.174 0.686 0.843", "H 2.525 -0.224 -1.547", "H -1.684 -2.156 0.647", "H 0.253 -3.550 0.268", "H 0.207 -2.031 2.154", "H 0.343 4.426 0.345", "H -3.066 0.785 -0.815", "H -1.470 1.416 0.914", "H -0.571 -0.819 -1.714", "H -0.708 -0.578 -3.246", "H -3.010 -0.326 1.144", "H -3.720 1.035 1.342", "H -2.228 0.265 -2.099", "H -2.202 1.851 -1.650"], "intermediate 1": ["Si 1.743 -0.216 -1.974", "O 0.475 0.441 -1.123", "Si 0.442 1.154 0.412", "O 1.966 0.434 0.912", "Si 3.463 0.958 1.329", "O -1.283 1.997 -0.117", "P -2.544 1.396 -0.717", "O -3.347 2.522 -1.503", "O -2.083 0.332 -1.805", "O -3.539 0.791 0.229", "O -1.156 -2.389 0.187", "O 1.221 -2.177 1.426", "O -2.987 -1.303 1.474", "H 2.906 0.702 -1.969", "H 1.251 -0.385 -3.362", "H 2.141 -1.534 -1.432", "H -0.347 0.451 1.437", "H 0.895 2.552 0.531", "H 3.633 0.932 2.805", "H 3.686 2.346 0.849", "H 4.479 0.064 0.721", "H 1.572 -1.268 1.270", "H -2.815 3.028 -2.142", "H -1.091 0.246 -1.773", "H -1.082 -1.906 -0.652", "H -2.197 -1.778 0.937", "H -0.265 -2.305 0.631", "H 1.862 -2.768 1.003", "H -3.239 -0.422 0.956", "H -3.760 -1.894 1.461"], "saddle 2": ["Si 0.944 0.324 -2.231", "O -0.017 0.916 -1.012", "Si 0.185 1.166 0.640", "O 1.894 0.296 0.565", "Si 3.362 1.043 0.812", "O -1.393 2.046 0.782", "P -2.796 1.961 0.141", "O -2.539 1.806 -1.426", "O -3.488 0.614 0.609", "O -3.691 3.099 0.441", "O -0.560 -2.887 1.350", "O 1.816 -2.115 0.720", "O -2.380 -1.629 -0.310", "H 1.231 -1.116 -2.034", "H 2.211 1.082 -2.333", "H 0.159 0.502 -3.475", "H -0.260 0.090 1.539", "H 0.891 2.380 1.094", "H 3.492 1.484 2.223", "H 3.480 2.220 -0.079", "H 4.418 0.052 0.498", "H 1.852 -0.943 0.638", "H -1.625 1.456 -1.574", "H -3.064 -0.232 0.279", "H -1.223 -2.427 0.781", "H -0.764 -2.606 2.256", "H 0.868 -2.418 0.965", "H 2.012 -2.489 -0.156", "H -1.935 -1.414 -1.147", "H -3.077 -2.260 -0.556"], "intermediate 2": ["Si 0.947 0.351 -2.114", "O -0.079 0.914 -0.932", "Si -0.057 1.305 0.673", "O 2.172 0.308 0.556", "Si 3.664 1.029 0.633", "O -1.603 2.013 0.824", "P -2.984 1.992 0.091", "O -2.631 1.904 -1.457", "O -3.706 0.650 0.481", "O -3.840 3.151 0.396", "O -0.698 -2.683 1.575", "O 1.908 -2.256 0.961", "O -2.472 -1.550 -0.284", "H 1.314 -1.061 -1.874", "H 2.153 1.200 -2.222", "H 0.167 0.448 -3.370", "H -0.147 0.164 1.586", "H 0.805 2.433 1.033", "H 4.235 0.915 1.999", "H 3.464 2.452 0.287", "H 4.596 0.396 -0.333", "H 2.095 -0.687 0.716", "H -1.752 1.488 -1.612", "H -3.247 -0.201 0.196", "H -0.933 -3.622 1.619", "H -1.321 -2.295 0.920", "H 0.951 -2.441 1.151", "H 2.102 -2.735 0.141", "H -3.119 -2.230 -0.537", "H -1.986 -1.352 -1.102"], "saddle 3": ["Si 1.532 1.256 2.465", "O 0.223 1.115 1.474", "Si -0.471 0.118 0.380", "O -1.808 2.021 -0.047", "Si -1.234 3.556 0.218", "O 0.473 -1.307 0.644", "P 0.702 -2.567 -0.247", "O 2.048 -2.390 -1.015", "O 1.027 -3.741 0.773", "O -0.422 -2.857 -1.170", "O 4.098 -1.539 0.298", "O -3.016 1.168 -2.223", "O -2.650 -1.543 -2.130", "H 1.416 0.313 3.602", "H 1.560 2.648 2.965", "H 2.779 0.970 1.713", "H -1.809 -0.362 0.733", "H -0.150 0.405 -1.023", "H -2.103 4.524 -0.498", "H -1.275 3.824 1.672", "H 0.157 3.700 -0.276", "H -2.869 -1.989 -2.962", "H 2.848 -2.059 -0.474", "H 0.293 -3.997 1.358", "H 4.291 -2.100 1.067", "H 3.923 -0.659 0.670", "H -2.844 0.191 -2.230", "H -2.598 1.504 -3.030", "H -2.291 1.790 -0.898", "H -1.833 -1.992 -1.808"], "the products' complex": ["Si 0.624 2.565 2.359", "O -0.636 2.314 1.316", "Si -2.137 1.729 1.104", "O 1.197 0.953 -1.485", "Si 1.073 2.594 -1.672", "O -2.077 0.060 1.168", "P -1.178 -1.030 0.476", "O -2.056 -2.306 0.619", "O 0.077 -1.216 1.383", "O -0.832 -0.659 -0.931", "O 2.356 -0.618 0.410", "O -1.053 -4.345 -0.539", "O 0.397 -2.796 -2.237", "H 0.981 4.000 2.320", "H 1.773 1.741 1.933", "H 0.205 2.183 3.729", "H -2.619 2.131 -0.226", "H -3.037 2.114 2.203", "H 1.655 3.293 -0.501", "H 1.848 2.979 -2.876", "H -0.346 2.989 -1.838", "H -0.467 -3.900 -1.207", "H -1.658 -3.160 0.190", "H 1.001 -0.983 0.980", "H 2.754 -1.384 -0.032", "H 2.117 0.009 -0.316", "H -0.458 -4.847 0.040", "H 0.381 0.410 -1.307", "H -0.013 -1.969 -1.896", "H 0.126 -2.850 -3.167"], "saddle 4": ["Si 0.845 0.303 -2.265", "O -0.060 0.455 -0.886", "Si 0.246 1.111 0.630", "O 1.955 0.288 0.660", "Si 3.404 1.064 0.904", "O -1.334 2.023 0.671", "P -2.844 1.904 0.446", "O -2.968 1.948 -1.153", "O -3.351 0.468 0.883", "O -3.664 2.935 1.124", "O -0.441 -2.919 1.278", "O 1.918 -2.134 0.648", "O -2.032 -1.443 -0.399", "H 1.663 -0.932 -2.224", "H 1.731 1.481 -2.423", "H -0.104 0.224 -3.399", "H -0.159 0.261 1.761", "H 0.939 2.411 0.734", "H 3.399 1.785 2.200", "H 3.656 2.036 -0.187", "H 4.462 0.027 0.912", "H 1.936 -0.981 0.651", "H -3.884 1.943 -1.479", "H -2.932 -0.305 0.399", "H -0.569 -3.872 1.151", "H -1.082 -2.479 0.668", "H 0.975 -2.470 0.885", "H 2.108 -2.436 -0.257", "H -2.473 -1.850 -1.162", "H -1.342 -0.846 -0.769"]}, "run_times": ["search by a learned potential (OrbMol-v2) plus a model of solvation (30 atoms): 840 s on 32 vCPUs (AMD EPYC).", "convergence of saddles, with the descents to their ends, by B3LYP-D4 in C-PCM water, in PySCF, 5 runs (30 atoms): 818 to 1,196 s each on 16 vCPUs (AMD EPYC, Intel Xeon).", "relaxation of the lowest candidates by B3LYP-D4 in C-PCM water, in PySCF, 6 runs (30 atoms): 62 to 1,323 s each on 16 vCPUs (AMD EPYC, Intel Xeon).", "vibrations by B3LYP-D4 in C-PCM water, in PySCF, 9 runs (30 atoms): 618 to 994 s each on 32 vCPUs (AMD EPYC, Intel Xeon).", "def2-TZVPD single points in PySCF, in four functionals in SMD water, and in ωB97M-V also in C-PCM and a vacuum, 10 runs (30 atoms): 497 to 876 s each on 8 vCPUs (AMD EPYC, Intel Xeon).", "search by a learned potential (OrbMol-v2) plus a model of solvation, 4 runs (13 to 17 atoms): 113 to 428 s each on 16 vCPUs (AMD EPYC, Intel Xeon).", "relaxation of the lowest candidates by B3LYP-D4 in C-PCM water, in PySCF, 5 runs (6 to 17 atoms): 17 to 276 s each on 4 vCPUs (AMD EPYC, Intel Xeon).", "vibrations by B3LYP-D4 in C-PCM water, in PySCF, 3 runs (6 to 13 atoms): 21 to 270 s each on 4 vCPUs (AMD EPYC, Intel Xeon).", "vibrations by B3LYP-D4 in C-PCM water, in PySCF, 3 runs (15 to 17 atoms): 166 to 213 s each on 16 vCPUs (AMD EPYC).", "def2-TZVPD single points in PySCF, in four functionals in SMD water, and in ωB97M-V also in C-PCM and a vacuum, 6 runs (6 to 17 atoms): 39 to 293 s each on 4 vCPUs (AMD EPYC, Intel Xeon).", "search by a learned potential (OrbMol-v2) plus a model of solvation, 2 runs (6 to 8 atoms): 18 to 161 s each on 4 vCPUs (AMD EPYC).", "relaxation of the lowest candidates by B3LYP-D4 in C-PCM water, in PySCF (15 atoms): 242 s on 8 vCPUs (AMD EPYC)."]}